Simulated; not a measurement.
{"formula": "ScZrInAl", "space_group": "P4mm", "property": "relaxed structure and formation energy", "method": {"name": "r²SCAN", "program": "dft", "known_error": "On alloys and other crystals with few anions or none in our tests, it missed measured formation enthalpies by 0.05 eV per atom and volumes by 1.5% on average. Its competing phases and elements may have used any of our builds. Put on one zero, their energies agreed within 0.13 meV per atom in nine of ten, but about one magnetic run in fifty ended in another state."}, "notes": ["A learned potential took the relaxation's first steps, and DFT finished it. No distortion of lower symmetry was looked for, except any that an order of spins or orbitals brings, so the crystal may be unstable against one.", "The hull is built from a list of measured and predicted phases of these elements, in the same method. Most of those were relaxed by a learned potential and then loosely by DFT, which in a few left the potential's cell as it was.", "In our tests the cohesive energies of 22 transition metals missed by 0.4 eV per atom on average, and a compound carries its elements' errors in proportion.", "The states at the Fermi level are averaged over about 0.1 eV.", "Our list of phases has no other structure of this formula, so none was compared.", "r²SCAN can give a metal moments that are too large, or that the real one lacks, and can choose the wrong order."], "caution": "Some of these results are doubtful; see the notes after them.", "structure": {"cell": {"a": 3.073, "c": 8.749}, "sites": [["Sc", "1a", 0, 0, 0], ["Zr", "1a", 0, 0, 0.4671], ["In", "1b", 0.5, 0.5, 0.7344], ["Al", "1b", 0.5, 0.5, 0.2347]], "relaxed_in": "r²SCAN", "before_relaxation": {"source": "a calculated one from the Alexandria database", "space_group": "P4mm", "cell": {"a": 3.073, "c": 8.81}, "sites": [["Sc", "1a", 0, 0, 0], ["Zr", "1a", 0, 0, 0.4601], ["In", "1b", 0.5, 0.5, 0.7309], ["Al", "1b", 0.5, 0.5, 0.2304]]}}, "values": {"formation_energy_eV_per_atom": -0.482, "energy_above_hull_meV_per_atom": 67, "cohesive_energy_eV_per_atom": 4.41, "band_gap_eV": 0.0, "states_at_fermi_level_per_eV_per_atom": 0.7, "unenhanced_sommerfeld_coefficient_mJ_per_K2_per_mol_of_atoms": 1.64, "density_g_per_cm3": 5.59, "volume_Å3_per_atom": 20.65, "magnetic_order": "ferromagnetic", "kind_of_order_is_decided_in_this_method": false, "net_moment_μB_per_formula_unit": 0.53, "dimensions_of_bonding": 3, "is_polar": true, "nearest_neighbours_Å": {"Zr–Al": 2.98, "Sc–Al": 2.99, "In–In": 3.07}, "neighbours": {"Sc": "4 Al at 2.99 Å, 4 Sc at 3.07 Å and 4 In at 3.18 Å [cuboctahedron]", "Zr": "4 Al at 2.98 Å, 4 Zr at 3.07 Å and 4 In at 3.19 Å [cuboctahedron]", "In": "4 In at 3.07 Å, 4 Sc at 3.18 Å and 4 Zr at 3.19 Å [cuboctahedron]", "Al": "4 Zr at 2.98 Å, 4 Sc at 2.99 Å and 4 Al at 3.07 Å [cuboctahedron]"}, "lowest_mixture_of_other_formulas": [{"formula": "ScIn", "space_group": "P4/mmm", "share_of_atoms": 0.5, "formation_energy_eV_per_atom": -0.556, "structure_is_from": "the Materials Project"}, {"formula": "Zr6Al7", "space_group": "R-3m", "share_of_atoms": 0.325, "formation_energy_eV_per_atom": -0.558, "structure_is_by_analogy": true}, {"formula": "Zr4Al3", "space_group": "P6/mmm", "share_of_atoms": 0.175, "formation_energy_eV_per_atom": -0.512, "structure_is_from": "the Materials Project"}], "energy_above_that_mixture_meV_per_atom": 67}, "notes_on_the_results": {"notes": ["The formation energy is relative to hcp Sc (ferromagnetic in r²SCAN, unlike the real metal; the moments lower that metal by about 40 meV per Sc atom), ω-Zr (lower in r²SCAN than its usual form), tetragonal In and fcc Al.", "The magnetic order is undecided, since the lowest states are too close to rank with confidence."]}, "run_times": {"relaxation_and_ground_state": ["The learned potential PET-MAD, first guess at the structure, which DFT may not use (4 atoms): 14 s on 4 vCPUs (AMD EPYC).", "r²SCAN single point, 11 runs: from 7 s (4 atoms, 100 k-points, spin-polarised) to 29 s (8 atoms, 300 k-points, spin-polarised, light settings) on 4 vCPUs (AMD EPYC), summing to 2.9 min.", "r²SCAN single point, 3 runs (spin-polarised): from 15 s to 22 s (both of those: 8 atoms, 1,600 k-points) on 16 vCPUs (AMD EPYC), summing to 57 s.", "r²SCAN relaxation (4 atoms, 432 k-points, spin-polarised, 7 steps): 30 s on 4 vCPUs (AMD EPYC).", "r²SCAN relaxation, 7 runs (spin-polarised): from 18 s (8 atoms, 280 k-points, 5 steps) to 1.8 min (16 atoms, 800 k-points, 4 steps) on 16 vCPUs (AMD EPYC), summing to 5.2 min.", "r²SCAN single point, 2 runs (8 atoms, spin-polarised, light settings): 25 s (243 k-points) and 35 s (294 k-points) on 4 vCPUs (AMD EPYC).", "r²SCAN single point with band energies (4 atoms, 3,200 k-points, bands at 247 k-points, spin-polarised): 21 s on 16 vCPUs (AMD EPYC).", "Together these used 2.0 vCPU-hours."]}}